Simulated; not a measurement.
{"formula": "YBiSn2O7", "space_group": "Imma", "property": "Seebeck coefficient against doping and temperature", "of": {"carriers": "electrons"}, "method": {"name": "Boltzmann equation at a constant relaxation time, on HSE06's bands with spin–orbit coupling, as our own script fitted them to its levels and r²SCAN's", "program": "The DFT code and BoltzTraP2 26.3.1", "known_error": "In our only tests with gaps over 1 eV in r²SCAN, on three oxides and TiCoSb, whose gaps reach 2.2 eV, it fell short of all 14 measured coefficients, typically by a third."}, "notes": ["BoltzTraP2 interpolated the bands from 143 k-points that symmetry leaves distinct, and misses further points near the edges by about 1 meV.", "Each mass is that of one parabolic band with as many electrons and the same conductivity or Seebeck coefficient.", "The values without an axis are for grains of all orientations side by side.", "While one sign of carrier conducts, the coefficient depends on how the relaxation time changes with energy, and not on its length. The second set of values has scattering in proportion to the density of states, which in doped crystals missed measurements by more, nearly always falling short, and sometimes had the wrong sign.", "Doping only moves the Fermi level in the static crystal's bands, which is crude at 10²¹ per cm³. Phonon drag and polarons are left out, and whether the crystal can be so doped or so heated isn't calculated.", "The remaining notes are on the crystal's structure and ground state.", "With spin–orbit coupling a gap in r²SCAN is usually too narrow, so it needn't be nearer the real one than the gap without."], "values": {"net_doping_per_cm3": [1e+18, 1e+19, 1e+20, 1e+21], "seebeck_coefficient_microvolt_per_K": {"300 K": [-434, -241, -88, -42], "600 K": [-540, -345, -171, -71], "900 K": [-616, -419, -234, -91]}, "seebeck_coefficient_with_scattering_by_density_of_states_microvolt_per_K": {"300 K": [-377, -188, -42, 13], "600 K": [-466, -270, -90, 18], "900 K": [-527, -330, -140, 0]}, "seebeck_coefficient_by_axis_microvolt_per_K": {"a": {"300 K": [-438, -246, -96, -56], "600 K": [-556, -361, -190, -90], "900 K": [-640, -443, -258, -110]}, "b": {"300 K": [-429, -236, -79, 2], "600 K": [-519, -322, -141, -19], "900 K": [-579, -381, -192, -45]}, "c": {"300 K": [-432, -240, -88, -37], "600 K": [-540, -344, -171, -54], "900 K": [-610, -413, -226, -68]}}, "conductivity_over_relaxation_time_1e18_per_ohm_m_s": {"300 K": [0.044, 0.43, 3.8, 19], "600 K": [0.036, 0.35, 3.1, 17], "900 K": [0.027, 0.27, 2.4, 15]}, "conductivity_over_relaxation_time_by_axis_1e18_per_ohm_m_s": {"a": {"300 K": [0.057, 0.57, 5.2, 35], "600 K": [0.05, 0.5, 4.6, 32], "900 K": [0.042, 0.41, 3.9, 29]}, "b": {"300 K": [0.048, 0.47, 3.9, 9.4], "600 K": [0.036, 0.35, 2.9, 8.7], "900 K": [0.023, 0.23, 2.0, 7.7]}, "c": {"300 K": [0.026, 0.26, 2.2, 12], "600 K": [0.021, 0.21, 1.9, 10], "900 K": [0.016, 0.16, 1.4, 8.2]}}, "fermi_level_above_the_conduction_band_bottom_eV": {"300 K": [-0.07, 0.0, 0.11, 0.3], "600 K": [-0.19, -0.07, 0.07, 0.29], "900 K": [-0.36, -0.18, 0.01, 0.26]}, "conductivity_mass_in_electron_masses": {"300 K": [0.65, 0.65, 0.75, 1.5], "600 K": [0.78, 0.8, 0.9, 1.7], "900 K": [1.0, 1.1, 1.2, 1.9]}, "seebeck_mass_in_electron_masses": {"300 K": [0.63, 0.63, 0.67, 1.4], "600 K": [0.72, 0.73, 0.8, 1.2], "900 K": [0.86, 0.87, 0.92, 1.1]}, "highest_power_factor_over_relaxation_time_1e10_W_per_m_K2_s": {"300 K": 3.9, "600 K": 10, "900 K": 16}, "doping_at_that_power_factor_per_cm3": {"300 K": 6e+20, "600 K": 4e+20, "900 K": 3e+20}, "seebeck_coefficient_at_that_power_factor_microvolt_per_K": {"300 K": -52, "600 K": -104, "900 K": -153}, "with_a_coefficient_of_at_least_100_microvolt_per_K": {"highest_power_factor_over_relaxation_time_1e10_W_per_m_K2_s": {"300 K": 3.2}, "doping_at_that_power_factor_per_cm3": {"300 K": 4e+19}, "seebeck_coefficient_at_that_power_factor_microvolt_per_K": {"300 K": -137}}, "gap_of_these_bands_eV": 3.67}, "structure": {"cell": {"a": 7.397, "b": 7.455, "c": 10.526}, "sites": [["Y", "4a", 0, 0, 0], ["Bi", "4c", 0.25, 0.25, 0.25], ["Sn", "4b", 0, 0, 0.5], ["Sn", "4d", 0.25, 0.25, 0.75], ["O", "4e", 0, 0.25, 0.1158], ["O", "4e", 0, 0.25, 0.4172], ["O", "4e", 0, 0.25, 0.8344], ["O", "16j", 0.2123, 0.0432, 0.6226]], "relaxed_in": "r²SCAN", "starting_structure": "a calculated one from the Materials Project"}, "ground_state": {"method": "r²SCAN", "program": "dft", "energy_above_hull_meV_per_atom": 9, "magnetic_order": "none"}, "notes_on_the_results": {"notes": ["The bands are r²SCAN's, corrected by a fit to HSE06's own levels at 36 k-points. Near the edges the fit misses a point that is left out of it by about 4 meV, on average.", "The bands have a gap of 3.67 eV, against a gap of 2.99 eV in r²SCAN with spin–orbit coupling.", "Within 0.3 eV of their bottom, the conduction bands have minima at the zone-boundary point k = (0, 0, 1) (one valley) and at the zone-boundary point k = (0, 0.5, 0.5) (2 valleys, 0.23 eV higher). Here k is in the reciprocal axes of the conventional cell. Valleys with a barrier of under 15 meV between them count as one.", "The highest power factor is sought among the dopings of 10¹⁷ to 10²¹ per cm³ that give the coefficient the carriers' own sign, and leave the Fermi level within 0.5 eV of the gap. At 300 K its coefficient is under 100 μV/K in size, so the carriers' own conduction of heat would leave a poor thermoelectric.", "The remaining notes are on the crystal's structure and ground state.", "Without spin–orbit coupling, a wide gap in r²SCAN of an oxide of Bi is typically within about 10% of the measured edge of absorption."]}, "run_times": {"this_property": ["r²SCAN+SOC single point with band energies, 7 runs (22 atoms, 3×3×3 k-mesh): from 10 s (bands at 4 k-points) to 31 s (bands at 56 k-points) on 16 vCPUs (AMD EPYC), summing to 2.2 min.", "Gaussian-process model of a hybrid's correction to the bands, 3 runs: 1 to 2 s each on 4 vCPUs (AMD EPYC), summing to 4 s.", "HSE06+SOC single point with band energies, 4 runs (22 atoms, 16 k-points, light settings): from 62 s (bands at 6 k-points) to 2.1 min (bands at 9 k-points) on 32 vCPUs, summing to 5.9 min.", "BoltzTraP2, band interpolation and Boltzmann transport (22 atoms, 11 bands, 143 irreducible k-points): 6 s on 4 vCPUs (AMD EPYC).", "BoltzTraP2, band interpolation and search for valleys (22 atoms, 11 bands, 143 irreducible k-points): 2 s on 4 vCPUs (AMD EPYC).", "Together these used 3.7 vCPU-hours."]}}